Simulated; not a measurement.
{"formula": "RbBrO4", "space_group": "Pnma", "property": "band gap", "method": {"name": "HSE06, without phonons or spin–orbit coupling, but for the values that name the coupling", "program": "dft"}, "notes": ["HSE06's band edges were sought on its k-mesh, at points where the ground state's bands lie at or near their edges, and where its own levels pointed to a narrower gap. So a place that symmetry doesn't fix is usually taken from those bands, and is only rough.", "Coordinates of k are in the reciprocal axes of the conventional cell."], "structure": {"cell": {"a": 9.371, "b": 6.01, "c": 7.705}, "sites": [["Rb", "4c", 0.1782, 0.25, 0.1606], ["Br", "4c", 0.0725, 0.25, 0.6853], ["O", "4c", 0.2061, 0.25, 0.5515], ["O", "4c", 0.4225, 0.25, 0.9187], ["O", "8d", 0.0824, 0.0308, 0.8085]], "relaxed_in": "r²SCAN", "starting_structure": "a calculated one from the Materials Cloud three-dimensional crystals database, as copied in the data set Massive Atomic Diversity"}, "values": {"band_gap_eV": 5.72, "gap_type": "indirect, but nearly direct", "valence_top_at": "near k = (0, 0, 0.29)", "conduction_bottom_at": "Γ", "least_direct_gap_eV": 5.74, "least_direct_gap_at": "Γ", "band_gap_with_spin_orbit_eV": 5.73}, "ground_state": {"method": "r²SCAN", "program": "dft", "energy_above_hull_meV_per_atom": 253, "band_gap_eV": 4.32, "magnetic_order": "none"}, "notes_on_the_results": {"notes": ["At their nearest, the two edges' k-points lie 0.24 Å⁻¹ apart.", "The gap with spin–orbit coupling is HSE06's, plus the 0.01 eV that the coupling adds to the gap in r²SCAN on this structure."], "on_the_method": {"known_error": "In our tests on crystals other than halides to which it gave 4 to 6 eV, HSE06 missed 14 measured band gaps by 0.4 eV on average, nearly always too narrow, and 28 edges of absorption by as much, either way."}}, "run_times": {"this_property": ["HSE06 single point with band energies (24 atoms, 12 k-points, bands at 8 k-points): 29 s on 16 vCPUs (AMD EPYC).", "r²SCAN+SOC single point with band energies (24 atoms, 24 k-points, with a search for the band edges over many further k-points): 21 s on 16 vCPUs (AMD EPYC).", "Together these used 13 vCPU-minutes.", "Of these, the runs added for a study of the band edges with spin–orbit coupling (methods run: r²SCAN+SOC) used 5.6 vCPU-minutes.", "A calculation may also rest on runs that weren't added for it."]}}